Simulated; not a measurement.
{"formula": "Ca2Mn2Ge2N", "space_group": "C2/m", "property": "magnetic moments under pressure", "method": {"name": "r²SCAN, from cells of slightly less and more volume with the shape and atoms relaxed, at 0 K", "program": "dft", "known_error": "In our tests of r²SCAN on three strongly magnetic metals, the net moment's fall with pressure was within 12% of the measured one in two of them, but three times too small in YFe₂, and in 29 crystals whose d ln m/d ln V was 1 or more, another meta-GGA found no magnetic order in half, and typically differed by a factor of two in the rest."}, "notes": ["The remaining notes are on the crystal's structure and ground state.", "r²SCAN can give a metal moments that are too large, or that the real one lacks, and can choose the wrong order."], "values": {"log_moment_slope_with_log_volume": 0.75, "hydrostatic_bulk_modulus_GPa": 71.3}, "structure": {"cell": {"a": 11.186, "b": 3.876, "c": 7.301, "beta": 128.36}, "sites": [["Ca", "4i", 0.434, 0, 0.7185], ["Mn", "4i", 0.1957, 0, 0.0789], ["Ge", "4i", 0.1413, 0, 0.673], ["N", "2a", 0, 0, 0]], "relaxed_in": "r²SCAN", "starting_structure": "a guess, made by putting other elements into another crystal's structure, and relaxing or resizing it with learned potentials"}, "ground_state": {"method": "r²SCAN", "program": "dft", "energy_above_hull_meV_per_atom": 0, "magnetic_order": "antiferromagnetic"}, "notes_on_the_results": {"notes": ["With 2% less and more volume (steps of 0.02 in ln V), and the shape and atoms relaxed, in the same magnetic order, the pressure changes by +1.49 and −1.37 GPa, which is a bulk modulus of 71.3 GPa. Each 1% of volume changes a by 0.34%, b by 0.35% and c by 0.36%, and the angles too.", "The integral of the spin density's size, which is 1.15 μB per atom, changes by −1.53% when squeezed and by +1.46% when stretched, so d ln m/d ln V is 0.75."]}, "run_times": {"this_property": ["r²SCAN relaxation in a fixed cell, 7 runs (7 atoms, 756 k-points, spin-polarised): from 24 s (1 step) to 63 s (4 steps) on 16 vCPUs (AMD EPYC), summing to 5.7 min."]}}